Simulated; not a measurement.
{"formula": "ZnGeP2", "space_group": "I-42d", "property": "an insulator's onset of absorption, refractive index and limiting solar efficiency", "method": {"name": "an absorption spectrum, starting from the crystal as relaxed in r²SCAN", "program": "dft", "settings": {"gap": "G0W0", "wavelength": 589, "thickness": 500}, "run_in": "r²SCAN", "by_quantity": ["optical gap: r²SCAN with independent particles and G₀W₀'s gap, where absorption reaches 1 per μm; by direct transitions alone, 0.44 eV above the indirect gap", "band gap: G₀W₀ from r²SCAN", "birefringence: r²SCAN with independent particles and G₀W₀'s gap, at long wavelengths; in size", "electronic permittivity: r²SCAN with independent particles and G₀W₀'s gap; a mean over directions", "refractive index: r²SCAN with independent particles and G₀W₀'s gap, at long wavelengths; a mean over directions"], "in_general": "Direct transitions are summed as independent particles, usually on r²SCAN's bands, and all are moved by one shift, to the chosen method's least direct gap. Excitons, local fields, phonons and spin–orbit coupling are left out. Abbe numbers are typically a quarter too high, and absorption near the edge is often only half the measured. The DFT code gives the shifted dielectric function and the gap's transitions, from few k-points, since it interpolates by k·p theory. Our own scripts work out the absorption, indices, Kane energy and a film's limiting efficiency under NREL's ASTM G173 spectrum.", "caveats": ["A shift to G₀W₀'s gap, with no excitons to draw the absorption back down, tends to make the index and its dispersion too low, most where the gap is wide."]}, "notes": ["A shift to G₀W₀'s gap, with no excitons to draw the absorption back down, tends to make the index and its dispersion too low, most where the gap is wide. Our tests of the index and the Abbe number were with HSE06's gap."], "values": {"photon_energy_at_which_absorption_reaches_1_per_μm_in_eV": "2.43 (by direct transitions alone, 0.44 eV above the indirect gap)", "height_of_the_onset_of_absorption_above_the_band_gap_in_eV": 0.44, "Kane_energy_of_the_transition_across_the_least_direct_gap_in_eV": 0.0, "spread_of_the_onset_of_absorption_between_polarisations_in_eV": 0.08, "absorption_coefficient_at_589_nm_in_per_μm": 0.0, "limiting_solar_efficiency_of_a_film_500_nm_thick_in_%": 11.2, "refractive_index_at_589_nm": 3.56, "refractive_index_at_589_nm_if_that_lies_below_the_direct_gap": null, "long-wave_refractive_index_by_independent_particles": 3.14, "electronic_permittivity_by_independent_particles": 9.84, "birefringence_at_589_nm": 0.049, "birefringence_at_589_nm_if_that_lies_below_the_direct_gap": null, "long-wave_birefringence_by_independent_particles": 0.021, "Abbe_number": null, "band_gap_by_G₀W₀_to_which_the_spectrum_is_moved_in_eV": 1.99}, "structure": {"cell": {"a": 5.447, "c": 10.73}, "sites": [["Zn", "4a", 0, 0, 0], ["Ge", "4b", 0, 0, 0.5], ["P", "8d", 0.2542, 0.25, 0.125]], "relaxed_in": "r²SCAN", "starting_structure": "a measured one from the Crystallography Open Database"}, "notes_on_the_results": {"notes": ["Optical spectrum by independent particles, in the DFT code with r²SCAN, without excitons, local fields, phonons or spin–orbit coupling. Every transition is moved up by 0.48 eV, which makes the least direct gap the same as in G₀W₀ from r²SCAN, 2.10 eV. The band gap in G₀W₀ from r²SCAN is 1.99 eV, and without phonons nothing is absorbed between the two.", "The transition across r²SCAN's least direct gap, at Γ, is forbidden or nearly so: its Kane energy 2|p|²/m is under 0.01 eV. The first one at that point whose mean Kane energy is 1 eV or more lies 0.23 eV higher.", "Averaged over polarisations, absorption reaches 1 per μm (10⁴ cm⁻¹) at 2.43 eV, which is 0.44 eV above the band gap of 1.99 eV, and 10 per μm at 2.85 eV. At 589 nm (2.10 eV) it is under 0.01 per μm. Direct absorption that is under 1 per μm, but can still matter in a thick piece, begins at the least direct gap of 2.10 eV.", "The polarisations' onsets lie close together: their spread, from where one reaches 1 per μm to where all do, is 0.08 eV.", "Up to 9 eV, the mean ε₂ has a peak of 18 at 4.9 eV.", "With the ions held, the mean permittivity is 9.84 in the static limit, for a long-wave index of 3.14 and a birefringence of 0.021. At 589 nm the mean refractive index is 3.56 (3.54 across c and 3.59 along c), with a birefringence of 0.049. That photon's energy lies above the direct gap, so the index there is the real part of a complex one, and can change fast with the wavelength. The mean index rises by 0.5117 from 656 to 486 nm, for an Abbe number of 5.0, which doesn't count, since the crystal absorbs at or near those wavelengths.", "Sunlight (AM1.5G) offers 14.8 mA/cm² above the band gap of 1.99 eV, of which a film 500 nm thick on a mirror, with no reflection at its front, absorbs 7.3 by direct transitions. With only the radiative loss of a perfect absorber with that gap, the film's efficiency would be 11.2%."]}, "run_times": {"this_calculation": ["G₀W₀@r²SCAN quasiparticle energies with their ground state, 5 runs (8 atoms): from 15 s (4 k-points, 397 bands, 100 eV screening cutoff) to 5.5 min (32 k-points, 397 bands, 100 eV screening cutoff) on 4 vCPUs (Intel Xeon), summing to 14 min.", "G₀W₀@r²SCAN quasiparticle energies with their ground state (8 atoms, 108 k-points, 397 bands, 100 eV screening cutoff): 6.6 min on 16 vCPUs (Intel Xeon).", "r²SCAN single point with band energies (8 atoms, 75 k-points, bands at 22 k-points): 5 s on 4 vCPUs (Intel Xeon).", "r²SCAN single point with independent-particle optics, 2 runs (8 atoms, 5×5×5 k-mesh): 7 s (1 k-point for the optics, 14 empty bands) and 2.0 min (32 empty bands) on 4 vCPUs (Intel Xeon).", "Together these used 2.8 vCPU-hours."]}}